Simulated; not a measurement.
{"formula": "YTiTaIr2", "space_group": "I-4m2", "property": "orbital make-up of the electronic states", "method": {"name": "r²SCAN, with Löwdin's projections of the states", "program": "our DFT code", "known_error": "In our tests on 61 crystals, our DFT code and VASP agreed within 0.05 eV on a centre and 1 point on a share nine times in ten, but another choice of orbitals often changes a share by 10 to 60% of itself, and typically moves a centre by 0.1 eV, or by 0.3 for an early metal's d and 0.7 for a metal's p."}, "notes": ["Our DFT code projects the states on free atoms' orbitals, made orthogonal by Löwdin's method, and our own script averages over energy, so counts and shares are approximate.", "A shell's centre is the mean energy of the middle 80% of its filled states, over all its element's atoms, and its marks are the means around their 10% and 90% points. Its count includes its share of the bonds, so a formally empty shell has one too.", "Energies are from the Fermi level, and states are counted down to −12 eV, or −17 for Y 4d, Ti 3d and Ta 5d. A shell may have gaps between its marks, so its centre is a mean and needn't be a level. Weight in a distant band can pull a mark far out, and the centre too.", "Densities of states are of both spins, and are converged to about 5%, except beside narrow peaks and in dips. Those at the Fermi level are averaged over about 0.1 eV, so beside a steep edge they take in its tail.", "The rest of the states lies in shells that aren't named, such as most elements' outer s, or in no orbital, as between the atoms. Most metals' empty p shells aren't projected on, so their neighbours' counts and shares take in part of that weight.", "The d shell of Y is wide enough to take in part of the neighbours' states, so its weight in the filled states and at the Fermi level can be too high.", "These states are calculated without spin–orbit coupling, which would split Ir 5d and Ta 5d."], "structure": {"cell": {"a": 4.337, "c": 10.532}, "sites": [["Y", "2a", 0, 0, 0], ["Ti", "2c", 0, 0.5, 0.25], ["Ta", "2d", 0, 0.5, 0.75], ["Ir", "4e", 0, 0, 0.3781]], "relaxed_in": "r²SCAN", "starting_structure": "a calculated one from the Alexandria database"}, "values": {"filled_shells": {"Y 4d": {"electrons_per_atom": 1.9, "centre_eV": -2.38, "lower_mark_eV": -5.0, "upper_mark_eV": -0.3}, "Ti 3d": {"electrons_per_atom": 2.8, "centre_eV": -2.34, "lower_mark_eV": -4.5, "upper_mark_eV": -0.4}, "Ta 5d": {"electrons_per_atom": 4.0, "centre_eV": -2.83, "lower_mark_eV": -4.7, "upper_mark_eV": -0.5}, "Ir 5d": {"electrons_per_atom": 7.9, "centre_eV": -3.58, "lower_mark_eV": -4.7, "upper_mark_eV": -2.0}}, "states_at_the_fermi_level_per_eV_per_atom": 0.66, "mean_states_per_eV_per_atom_in_ranges_from_the_fermi_level": {"−1.5 to 0 eV": 0.64, "−0.3 to 0 eV": 0.56, "0 to 0.3 eV": 0.71, "0 to 1.5 eV": 0.85}, "shares_at_the_fermi_level_percent": {"Y 4d": 27, "Ti 3d": 22, "Ta 5d": 17, "Ir 5d": 12, "the rest": 21}, "states_at_the_fermi_level_per_eV_per_atom_of_its_element": {"Y 4d": 0.91, "Ti 3d": 0.72, "Ta 5d": 0.58, "Ir 5d": 0.2}}, "ground_state": {"method": "r²SCAN", "program": "our DFT code", "energy_above_hull_meV_per_atom": 12, "magnetic_order": "none"}, "notes_on_the_results": {"notes": ["Within 1.5 eV of the Fermi level the density of states, per eV and atom and averaged over about 0.1 eV, is highest (1.78) at the upper end of that range. Within 1.5 eV of the Fermi level it is lowest (0.40) at −1.10 eV."]}, "run_times": {"this_property": ["Our DFT code, r²SCAN single point with density of states (5 atoms, 9×9×9 k-mesh, 16×16×16 k-mesh for the density of states): 53 s on 4 vCPUs (AMD EPYC)."]}}